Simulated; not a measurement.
{"formula": "CuIn5S8", "space_group": "P-42m", "property": "Bader charges", "method": {"name": "r²SCAN, with Bader's analysis of the density", "program": "our DFT code", "known_error": "In our tests on over 100 crystals, our DFT code's and VASP's mean charges of an element differed by 0.01 e in the median, and by about 0.3 e at most, in perchlorates, where our DFT code's match a calculation with all the electrons."}, "notes": ["A Bader charge is not an oxidation state: in a salt it's usually smaller, and in an alloy it also counts how the atoms share the space.", "Our own script averages the atoms' charges, and gives any maximum of the density on a bond between two like atoms of a non-metal or metalloid to those atoms.", "The remaining notes are on the crystal's structure and ground state.", "r²SCAN puts Cu's and Ag's filled d levels too high, so such a compound's gap is typically 0.6 to 1.1 eV too narrow, and can close."], "structure": {"cell": {"a": 5.606, "c": 11.099}, "sites": [["Cu", "1a", 0, 0, 0], ["In", "1b", 0.5, 0.5, 0.5], ["In", "4m", 0, 0.5, 0.2366], ["S", "4n", 0.2365, 0.2365, 0.3796], ["S", "4n", 0.2488, 0.2488, 0.8915]], "relaxed_in": "r²SCAN", "starting_structure": "a guess, made by putting other elements into another crystal's structure, and relaxing or resizing it with learned potentials"}, "values": {"mean_charges_e": {"Cu": 0.53, "In": 1.32, "S": -0.89}, "mean_basin_volumes_Å3": {"Cu": 14.2, "In": 19.1, "S": 29.9}}, "ground_state": {"method": "r²SCAN", "program": "our DFT code", "energy_above_hull_meV_per_atom": 38, "magnetic_order": "none"}, "notes_on_the_results": {"notes": ["The remaining notes are on the crystal's structure and ground state.", "The crystal lies 38 meV per atom above another structure of this formula, one from the Materials Project in space group F-43m."]}, "run_times": {"this_property": ["Our DFT code, r²SCAN single point with Bader charges (14 atoms, 128 k-points): 31 s on 4 vCPUs (AMD EPYC)."]}}